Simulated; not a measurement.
{"formula": "Cu2InAlS4", "space_group": "I-42m", "property": "point defect", "of": {"defect": "Sn on In's site"}, "method": {"name": "HSE06 supercell at one k-point, with the atoms held where r²SCAN left them after a search in PBEsol, and corrected for its size", "program": "VASP 6.6.1, with our DFT code for the band gap and the permittivities, and pydefect 0.10.1 for the correction", "known_error": "Twenty donors' levels were 0.13 eV from measured ones on average, but the eight deeper than 0.1 eV were 0.3 off and the worst 1.2."}, "notes": ["Charges from +1 to −1 were calculated, in a supercell of 48 atoms whose images lie 10.1 Å apart. There, at one mean-value k-point, away from Γ, VASP relaxed eight defect structures with PBEsol, and then, with r²SCAN, the best at each charge that the defect held. A relaxation stops, often at its first step in the second functional, once it is predicted to gain under 4 meV more in the first or 8 meV in the second, and that gain is counted. One that runs out of steps may have up to 50 meV left. The size correction (after Kumagai and Oba) uses a static permittivity of 8.7 to 9.8 by axis.", "Only the nearest neighbours are listed, so longer bonds may be left out.", "The remaining notes are on the crystal's structure and ground state.", "r²SCAN puts Cu's and Ag's filled d levels too high, so such a compound's gap is typically 0.6 to 1.1 eV too narrow, and can close."], "values": {"host_band_gap_eV": 1.76, "stable_charges": [1, 0, -1], "transition_levels": [{"charges": "+1/0", "above_valence_band_eV": 1.1, "below_conduction_band_eV": 0.66}, {"charges": "0/-1", "above_valence_band_eV": 1.36, "below_conduction_band_eV": 0.4}]}, "structure": {"cell": {"a": 5.416, "c": 10.739}, "sites": [["Cu", "4d", 0, 0.5, 0.25], ["In", "2a", 0, 0, 0], ["Al", "2b", 0, 0, 0.5], ["S", "8i", 0.2325, 0.2325, 0.3689]], "relaxed_in": "r²SCAN", "starting_structure": "a calculated one from the Alexandria database"}, "ground_state": {"method": "r²SCAN", "program": "our DFT code", "energy_above_hull_meV_per_atom": 4, "magnetic_order": "none"}, "notes_on_the_results": {"notes": ["VASP then ran HSE06 on three of the defect's structures and on the perfect cell, with the atoms held. Those are the states that were stable in r²SCAN or might become so, and the hybrid hasn't tested any other charge. The valence-band top is the perfect cell's highest level, moved by r²SCAN's step from its k-point to the true top, and the gap of 1.8 eV is HSE06's by our DFT code.", "As the Fermi level rises through the gap, the defect's charge goes from +1 to 0, then −1. (+1/0) lies 1.10 eV above the valence-band top and 0.66 eV below the conduction-band bottom. (0/−1) lies 1.36 eV above the valence-band top and 0.40 eV below the conduction-band bottom.", "Counting from the valence-band top, the study from r²SCAN's energies, in the same gap, has (+1/0) at 1.07 eV; (0/−1) at 1.45 eV.", "At a charge of +1, it has 4 S at 2.46 Å, where In had 4 S at 2.49 Å. At a charge of 0, with one unpaired electron and 86% of the atoms' spin on one Sn and four S, it has 4 S at 2.61 Å, where In had 4 S at 2.49 Å. At a charge of −1, it has 4 S at 2.74 Å, where In had 4 S at 2.49 Å."]}, "run_times": {"this_property": ["Our DFT code, r²SCAN single point (8 atoms, 75 k-points): 8 s on 4 vCPUs (AMD EPYC).", "Our DFT code, HSE06 single point with band energies (8 atoms, 5×5×5 k-mesh, bands at 1 k-point): 44 s on 16 vCPUs (AMD EPYC).", "Our DFT code, r²SCAN single point with band energies (8 atoms, 147 k-points, bands at 4 k-points): 9 s on 4 vCPUs (AMD EPYC).", "Our DFT code, r²SCAN DFPT Γ-point phonons, permittivity and Born charges with their ground state (8 atoms, 147 k-points, 9×9×9 k-mesh for the density and further k-points of its own for the field's response): 49 s on 16 vCPUs (AMD EPYC).", "pydefect, finite-size charge corrections, 16 runs: 2 to 3 s each on 4 vCPUs, summing to 36 s.", "Its runs, timed or not, include those on the perfect crystal, and the semilocal search for the defect's structures."]}}